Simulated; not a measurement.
{"formula": "TiAl", "space_group": "I4_1/amd", "property": "electric field gradients and quadrupole couplings", "method": {"name": "r²SCAN", "program": "dft", "known_error": "In our tests on 74 crystals, 83 quadrupole couplings of various elements lay typically 10% from the measured ones, and within 25% four times in five, though small ones can be far off."}, "notes": ["The gradients are for atoms at rest. Vzz is the tensor's principal value of largest size. A coupling is the size of eQVzz/h, for the isotope's tabulated quadrupole moment Q (Stone, IAEA, INDC(NDS)-0833, 2021)."], "caution": "Some of these results are doubtful; see the notes after them.", "values": {"sites": {"Ti": {"Vzz_1e21_V_per_m2": -4.15, "asymmetry": 0.0, "isotope": "49Ti", "quadrupole_coupling_size_MHz": 24.8, "highest_NQR_line_MHz": 5.31}, "Al": {"Vzz_1e21_V_per_m2": 1.83, "asymmetry": 0.0, "Vzz_axis": "along c", "isotope": "27Al", "quadrupole_coupling_size_MHz": 6.49, "highest_NQR_line_MHz": 1.95}}}, "structure": {"origin_choice": 2, "cell": {"a": 3.842, "c": 8.79}, "sites": [["Ti", "4a", 0, 0.75, 0.125], ["Al", "4b", 0, 0.25, 0.375]], "relaxed_in": "r²SCAN", "starting_structure": "a calculated one from the Alexandria database"}, "ground_state": {"method": "r²SCAN", "program": "dft", "energy_above_hull_meV_per_atom": 43, "magnetic_order": "none"}, "notes_on_the_results": {"notes": ["By Löwdin's projections, Al's p orbital along the axis of Vzz holds 0.75 electrons, and the two across it 0.87 each on average. These counts move charge from anions to cations, so they compare only between sites with like neighbours, and to about 0.03 electron. In our tests an imbalance of under 0.2 electron followed the gradient poorly.", "At Ti, a coarser mesh of k-points may change the gradient by up to a quarter, or by 0.04 × 10²¹ V/m² where it is small.", "The remaining notes are on the crystal's structure and ground state.", "The crystal lies 43 meV per atom above another structure of this formula, one from the Materials Project in space group P4/mmm."]}, "run_times": {"this_property": ["r²SCAN single point with electric field gradients (4 atoms, 16,200 k-points): 8 s on 16 vCPUs (AMD EPYC).", "r²SCAN single point with electric field gradients (4 atoms, 6,615 k-points): 11 s on 4 vCPUs (AMD EPYC).", "r²SCAN single point (4 atoms, 3,456 k-points): 11 s on 4 vCPUs (AMD EPYC).", "Together these used 3.6 vCPU-minutes."]}}